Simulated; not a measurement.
{"formula": "Li2O2", "space_group": "P-6m2", "property": "piezoelectric response", "method": {"name": "r²SCAN, from the Berry phases and stresses of strained cells, the Born charges and the vibrations at Γ, at 0 K", "program": "dft", "known_error": "In our tests of r²SCAN on three crystals like wurtzite, d₃₃ was 2 to 20% from the measured one, and a soft crystal's coefficients, or those whose electrons' and atoms' parts largely cancel, can be much further off."}, "notes": ["The coefficients are the independent ones of one domain, in Voigt's notation, with x along a and y in the plane of a and b. e is for a held strain, and d for a free crystal.", "The remaining notes are on the crystal's structure and ground state.", "The gap in r²SCAN is typically 20 to 30% too narrow, by our tests."], "caution": "The crystal's structure or ground state is in some doubt; see the notes after the results.", "structure": {"cell": {"a": 3.096, "c": 3.94}, "sites": [["Li", "1a", 0, 0, 0], ["Li", "1d", "1/3", "2/3", 0.5], ["O", "2i", "2/3", "1/3", 0.1934]], "relaxed_in": "r²SCAN", "starting_structure": "a calculated one from the Alexandria database"}, "values": {"largest_longitudinal_e_C_per_m2": 0.74, "largest_longitudinal_d_pC_per_N": 6.8, "largest_shear_d_pC_per_N": 13.5, "size_of_hydrostatic_d_pC_per_N": 0.0, "largest_longitudinal_g_mV_m_per_N": 87.7, "largest_thickness_coupling_k2_percent": 4.5, "largest_shear_thickness_coupling_k2_percent": 13.0, "largest_clamped_film_e31f_C_per_m2": 1.02, "largest_harvesting_figure_GPa": 15.0, "e_C_per_m2": {"e22": -0.74}, "d_pC_per_N": {"d22": -6.8}, "elastic_constants_GPa": {"C11": 177, "C12": 67.0, "C13": -7.4, "C33": 266, "C44": 12.1}}, "ground_state": {"method": "r²SCAN", "program": "dft", "energy_above_hull_meV_per_atom": 31, "magnetic_order": "none"}, "notes_on_the_results": {"notes": ["The longitudinal e is largest in size along the lattice's [1 −1 0], at −0.74 C/m². Of that, +0.04 comes from the electrons with the atoms held, and −0.78 from the atoms' shifts, to which the vibration at 285 cm⁻¹ (86% Li and 14% O, by kinetic energy) gives −0.47.", "A plate's most nearly longitudinal thickness vibration has a coupling k² of up to 4.5%, with the plate's normal along the lattice's [1 −1 0]. Along it, the static permittivity with the cell held is 7.6, and the stiffness against stretching is 177 GPa. A shear thickness vibration's k² is up to 13.0%, with the normal along a.", "In a film that its substrate holds in the plane, the transverse coefficient e₃₁,f, which is the charge on its faces for a stretch in the plane, is up to 1.02 C/m² in size, with the film's normal along the lattice's [1 −1 0]. The harvesting figure e₃₁,f²/ε is up to 15.0 GPa, with the normal along the lattice's [1 −1 0], where the film's relative permittivity is 7.9.", "In size, the largest longitudinal d is 6.8 pC/N, along the lattice's [1 −1 0]. The largest voltage coefficient g of a plate with electrodes on its faces, which is d over the free crystal's permittivity, both along its normal, is 87.7 mV m/N, along the lattice's [1 −1 0]. The largest shear coefficient of any cut is 13.5 pC/N in size, with the field along a, and the shear in a plane that contains the field. The crystal isn't polar, so an equal pressure on all sides gives no polarisation.", "The remaining notes are on the crystal's structure and ground state.", "The crystal lies 31 meV per atom above another structure of this formula, one from the Materials Project in space group P6_3/mmc."]}, "run_times": {"this_property": ["r²SCAN DFPT Γ-point phonons, permittivity and Born charges with their ground state (4 atoms, 567 k-points, 800-point k-mesh for the field's response in a reduced basis): 30 s on 4 vCPUs (AMD EPYC).", "r²SCAN single point with Berry-phase polarisation, 5 runs (4 atoms, 448 k-points): 2 to 5 s each on 4 vCPUs (AMD EPYC), summing to 15 s.", "Together these used 3.0 vCPU-minutes."]}}